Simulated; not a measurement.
{"formula": "LaErO3", "space_group": "Pnma", "property": "Bader charges", "method": {"name": "r²SCAN, with Bader's analysis of the density", "program": "our DFT code", "known_error": "In our tests on ten compounds of lanthanides with 4f in the core, our DFT code's charge on the lanthanide was 0.03 to 0.08 e higher than VASP's, and no other element's differed by more."}, "notes": ["A Bader charge is not an oxidation state: in a salt it's usually smaller, and in an alloy it also counts how the atoms share the space.", "Our own script averages the atoms' charges, and gives any maximum of the density on a bond between two like atoms of a non-metal or metalloid to those atoms.", "The remaining notes are on the crystal's structure and ground state.", "Er is calculated as trivalent, with its 4f electrons held in the core, so their moment and levels are left out. Its PAW file is pslibrary's, regenerated with an added f projector that was set by agreement with VASP.", "The gap in r²SCAN is usually too narrow, but the 4f levels that are left out, above all Pr's and Tb's, can really lie inside a wide gap, and make the real one narrower still."], "caution": "The crystal's structure or ground state is in some doubt; see the notes after the results.", "structure": {"cell": {"a": 6.045, "b": 8.436, "c": 5.848}, "sites": [["La", "4c", 0.0491, 0.25, 0.4851], ["Er", "4a", 0, 0, 0], ["O", "4c", 0.4458, 0.25, 0.6242], ["O", "8d", 0.195, 0.566, 0.6932]], "relaxed_in": "r²SCAN", "starting_structure": "a measured one from the Crystallography Open Database"}, "values": {"mean_charges_e": {"La": 2.11, "Er": 2.15, "O": -1.42}, "mean_basin_volumes_Å3": {"La": 18.8, "Er": 12.3, "O": 14.5}}, "ground_state": {"method": "r²SCAN", "program": "our DFT code", "energy_above_hull_meV_per_atom": 4, "magnetic_order_without_4f_moments": "none"}, "notes_on_the_results": {"notes": ["The remaining notes are on the crystal's structure and ground state.", "Learned potentials relaxed some other structures of this formula and put them higher, and DFT didn't calculate them, so one may still be lower."]}, "run_times": {"this_property": ["Our DFT code, r²SCAN single point with Bader charges (20 atoms, 144 k-points): 45 s on 4 vCPUs (AMD EPYC)."]}}